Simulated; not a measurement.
{"formula": "AlNbO4", "space_group": "F-43m", "property": "relaxed structure and formation energy", "method": {"name": "r²SCAN", "program": "dft", "known_error": "On oxides and halides in our tests, it missed measured formation enthalpies by 0.07 eV per atom and volumes by 1% on average. Its competing phases and elements may have used any of our builds. Put on one zero, their energies agreed within 0.13 meV per atom in nine of ten, but about one magnetic run in fifty ended in another state."}, "notes": ["A learned potential took the relaxation's first steps, and DFT finished it. No distortion of lower symmetry was looked for, except any that an order of spins or orbitals brings, so the crystal may be unstable against one.", "The hull is built from a list of measured and predicted phases of these elements, in the same method. Most of those were relaxed by a learned potential and then loosely by DFT, which in a few left the potential's cell as it was.", "In our tests the cohesive energies of 22 transition metals missed by 0.4 eV per atom on average, and a compound carries its elements' errors in proportion.", "The formation energy is relative to fcc Al, bcc Nb and O₂ molecules.", "In a wide-gap oxide of Ti, V, Nb, Ta, Mo or W, the gap in r²SCAN is typically 0 to 15% below the measured edge of absorption, by our tests."], "values": {"formation_energy_eV_per_atom": -2.975, "energy_above_hull_meV_per_atom": 116, "cohesive_energy_eV_per_atom": 6.54, "band_gap_eV": 5.47, "gap_is_direct": false, "least_direct_gap_eV": 5.68, "density_g_per_cm3": 2.16, "volume_Å3_per_atom": 23.6, "magnetic_order": "none", "dimensions_of_bonding": 3, "is_polar": false, "nearest_neighbours_Å": {"Al–O": 1.75, "Nb–O": 1.84}, "neighbours": {"Al": "4 O at 1.75 Å [AlO₄ tetrahedron]", "Nb": "4 O at 1.84 Å [NbO₄ tetrahedron]", "O": "1 Al at 1.75 Å and 1 Nb at 1.84 Å (Al–O–Nb 180°)"}, "shortest_distances_of_other_pairs_Å": {"Al–Nb": 3.58}, "lowest_mixture_of_other_formulas": [{"formula": "Nb2O5", "space_group": "C2/c", "share_of_atoms": 0.583, "formation_energy_eV_per_atom": -2.889, "structure_is_from": "the Materials Project"}, {"formula": "Al2O3", "space_group": "R-3c", "share_of_atoms": 0.417, "formation_energy_eV_per_atom": -3.308, "structure_is_from": "the Materials Project"}], "energy_above_that_mixture_meV_per_atom": 88}, "structure": {"cell": {"a": 8.273}, "sites": [["Al", "4a", 0, 0, 0], ["Nb", "4c", 0.25, 0.25, 0.25], ["O", "16e", 0.1219, 0.1219, 0.1219]], "relaxed_in": "r²SCAN", "before_relaxation": {"source": "a calculated one from the Alexandria database", "space_group": "F-43m", "cell": {"a": 8.356}, "sites": [["Al", "4a", 0, 0, 0], ["Nb", "4c", 0.25, 0.25, 0.25], ["O", "16e", 0.1215, 0.1215, 0.1215]]}}, "notes_on_the_results": {"notes": ["Through its 4 O, Al shares corners with 4 Nb. Through its 4 O, Nb shares corners with 4 Al.", "The crystal lies 116 meV per atom above another structure of this formula, one from the Materials Project in space group C2/m. That structure has a formation energy of −3.091 eV per atom and 11.8 Å³ per atom, and is listed with 12 atoms in its primitive cell. On its own mesh of k-points, that structure's gap is 4.1 eV in r²SCAN.", "No moments survive from a start with parallel spins.", "The band gap is indirect, from L to X. The least direct gap lies at Γ."]}, "run_times": {"relaxation_and_ground_state": ["The learned potential PET-MAD, first guess at the structure, which DFT may not use (6 atoms): 19 s on 4 vCPUs (Intel Xeon).", "r²SCAN single point, 2 runs (6 atoms): 5 s (4×4×4 k-mesh, spin-polarised) and 6 s (7×7×7 k-mesh) on 4 vCPUs (AMD EPYC).", "r²SCAN relaxation (6 atoms, 4×4×4 k-mesh, 5 steps): 6 s on 4 vCPUs (AMD EPYC).", "r²SCAN single point with band energies, 3 runs (6 atoms, 4×4×4 k-mesh): from 3 s (bands at 6 k-points) to 5 s (bands at 21 k-points) on 4 vCPUs (AMD EPYC), summing to 13 s.", "Together these used 3.3 vCPU-minutes."]}}